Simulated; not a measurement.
{"step": "Al(CH3)3* + MoOCl4* → Al(CH3)3Cl* + MoOCl3*", "face": "Mo(110)", "about": "Part of a network of reactions for the thermal atomic layer deposition of Mo on itself. The slab was cut from the crystal at rev-vdW-DF2's lattice (a = 3.149 Å), and is 6.7 Å thick, with its lowest 50% of atoms held. In rev-vdW-DF2's tests of this slab with Cl, CO and an adatom, a finer k-mesh than the energies' moved an energy of adsorption by up to 0.03 eV (1.5%), a wider cell (where the site was the same) by 0.02 eV (0.8%), and more held layers by 0.02 eV (0.9%), where the percentages are of those energies' mean size. ", "method": "Plane-wave PAW DFT in our DFT code. rev-vdW-DF2 made the structures and vibrations, from starts that learned potentials proposed, and r²SCAN+rVV10, optB88-vdW and RPBE are single points on those structures. optB88-vdW is close kin to rev-vdW-DF2, so their agreement shows little, and RPBE has no dispersion, so it binds large fragments too weakly. A star marks what is adsorbed. Each fragment is alone in its cell on a clean face, where a film that grows is crowded and rough. Energies are electronic, with no zero-point energy unless they say so. The slab is Mo64, with its lowest 32 atoms held, in a cell of 1.12 nm² by 25 Å, with a dipole correction. Its k-mesh is 2×2 shifted for structures and 3×3 for energies, which are extrapolated from a Gaussian smearing of 0.2 eV. Each energy had a search for lower electronic states. rev-vdW-DF2's also tested for a magnet, and the other methods have spin only where it found one. Reactants and products are each at their lowest found, and apart, from runs that aren't among those timed here. For a metal complex that any cycle doses, a whole silane, H2, O2, O3 and N2O, that is only among the forms in which it lands from the gas.", "search": "The learned potential PET-MAD began 36 scans and 80 guesses with the bonds half made, and refined the lowest.", "known_errors": ["Against 9 binding energies of H, O and small molecules on Ru, Rh and Ir, derived from measurements, the mean absolute error was 0.33 eV (29% of the mean size) in rev-vdW-DF2, 0.49 (43%) in r²SCAN+rVV10, 0.33 (29%) in optB88-vdW and 0.29 (25%) in RPBE. In rev-vdW-DF2, all of them were too strong. RPBE's error is mostly that of NH₃ and two alkanes, which it binds too weakly or not at all. In rev-vdW-DF2, 7 differences between them of over 0.2 eV (0.61 on average) were 25% off, and 100% had the right sign. So rev-vdW-DF2 missed our pass mark (0.2 eV and 25%, with differences under 50% off and 85% right in sign). Trends between faces are barely tested. No measured case had a halogen, a precursor or a large ligand, or was on Mo or a compound.", "In all 26 whole reactions that were checked against tabulated enthalpies (of metal halides, carbonyls and RuO₄), all four methods put the way from the gaseous precursor to the film too far uphill, by a mean 1.6 to 1.9 eV a molecule (47% to 57% of the mean size). Their spread doesn't show this error, and how it's shared among the steps is unknown.", "A random 162 steps were searched again on PET-MAD alone, about three times as hard and from another seed. In rev-vdW-DF2 its top was over 0.1 eV lower (about 14% of a typical barrier) in 24, and that much higher in 11. Only 10 of the lower ones were converged saddles that lead to the products, and those were at most 0.5 eV lower.", "As a test of the program alone, VASP made r²SCAN+rVV10 single points on the same structures for 1099 steps of smaller fragments without spin. Its barriers differed from our DFT code's by a mean 0.004 eV (0.6% of their mean size), and by at most 0.03."], "outcome": "Its barrier is unknown, which doesn't show that the step is slow. The search with the potential found no path from these reactants to these products.", "reaction_energy_eV": {"rev-vdW-DF2": 0.14, "r²SCAN+rVV10": 0.26, "optB88-vdW": -0.03, "RPBE": -0.19, "range": "0.45 eV, 290% of their mean size (0.29 eV without RPBE)", "signs": "differ, but only by RPBE's"}, "doubts": ["Some of these results are doubtful; see the notes after them."], "notes_on_the_results": {"doubts": ["Al(CH3)3Cl* has a pose 1.23 eV lower in rev-vdW-DF2 that counts as broken, though its Al–C distance is only 2.76 Å, so its energy depends on where a bond is taken to end."]}, "run_times": ["a search for a fragment's poses with the learned potential PET-MAD (113 atoms): 751 s on 16 vCPUs (AMD EPYC).", "a search for a step's saddles with the learned potential PET-MAD (119 atoms): 3,301 s on 16 vCPUs (AMD EPYC)."]}